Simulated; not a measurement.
{"formula": "Fr2NaCeI6", "space_group": "Fm-3m", "property": "effective masses", "method": {"name": "r²SCAN+U without spin–orbit coupling or phonons, as the bare bands' conductivity masses, averaged over each edge's carriers at 300 K", "program": "The DFT code and BoltzTraP2 26.3.1"}, "notes": ["The distance to the next band is the least at one k-point, among the states within 0.1 eV of the edge.", "A density-of-states mass is that of one band with both spins which would hold as many carriers.", "Spin–orbit coupling on its heavy atoms can change the masses markedly.", "The moments are held in their order, which a real crystal may have lost at 300 K. Another order, even of nearly the same energy, can halve or double a heavy mass.", "Values are capped at 50 mₑ. A heavier mass is only rough, and the interpolation's noise can make it far too light.", "These masses can depend strongly on the U, and with the same U two codes differed by a quarter in one of our tests. Real carriers in such a crystal may hop as small polarons, which are left out.", "The remaining notes are on the crystal's structure and ground state.", "Nearly all the compounds of Fr from which the hull is built are copies of like elements' compounds, so a missing competing phase is likelier than usual.", "In our tests on UO₂, CeO₂ and CeF₃, the gap in r²SCAN+U was about 1 to 3 eV too narrow (against the measured gaps in Chen and Kaltsoyannis, J. Phys. Chem. C 126, 11426, 2022; Lukens et al., Chemical Science, 2023; and Itoh et al., Journal of Luminescence, 2009).", "r²SCAN+U can choose the wrong magnetic order, or give one to a crystal that really has none."], "caution": "Some of these results are doubtful; see the notes after them.", "structure": {"cell": {"a": 12.496}, "sites": [["Fr", "8c", 0.25, 0.25, 0.25], ["Na", "4a", 0, 0, 0], ["Ce", "4b", 0.5, 0.5, 0.5], ["I", "24e", 0.2501, 0, 0]], "relaxed_in": "r²SCAN+U (U = 1 eV on Ce)", "starting_structure": "a guess, made by putting other elements into another crystal's structure, with its cell estimated from like compounds, by learned potentials and a fit to DFT's volumes"}, "values": {"electron_mass_mₑ": 44, "electron_density_of_states_mass_mₑ": 15, "effective_density_of_conduction_states_at_300_K_per_cm3": 1.4e+21, "conduction_bottom_at": "L", "distance_to_the_next_conduction_band_of_its_spin_eV": 0.0, "distance_to_the_conduction_bottom_of_the_other_spin_eV": 0.91, "hole_mass_mₑ": "over 50", "hole_density_of_states_mass_mₑ": 19, "effective_density_of_valence_states_at_300_K_per_cm3": 2e+21, "valence_top_at": "W", "distance_to_the_next_valence_band_of_its_spin_eV": 0.54, "distance_to_the_valence_top_of_the_other_spin_eV": 0.55}, "ground_state": {"method": "r²SCAN+U", "program": "dft", "energy_above_hull_meV_per_atom": 0, "magnetic_order": "ferromagnetic", "kind_of_order_is_decided_in_this_method": false}, "notes_on_the_results": {"notes": ["The valence band comes within 0.02 eV of its top at L too.", "Holes, whose edge lies at W: over 100000 mₑ in all directions. Their band comes within 0.02 eV of that edge at L, where the gap counts as direct. Their density-of-states mass, that of one band with both spins which would hold as many carriers as all their valleys do, is 18.5 mₑ. At the edge's own wavevector, the next band of its spin lies 0.80 eV lower. Among the states within 0.1 eV of the edge, that vertical distance falls to about 0.54 eV. The other spin's edge lies about 0.55 eV lower.", "HSE06 puts the conduction bottom at Γ, so the electrons' masses may differ from these.", "HSE06 puts the valence top at Γ, so the holes' masses may differ from these.", "The gap of these bands, 2.08 eV, is well under HSE06's, 4.21, so their edges may be other states than the real ones, or have other shapes.", "The conduction band may be cerium's 4f, which r²SCAN misplaces.", "A check of the slopes at some points suggests that the interpolation makes the electrons about 13% too heavy.", "The remaining notes are on the crystal's structure and ground state.", "The magnetic order is undecided, since the lowest states are too close to rank with confidence. The spins lie 8.8 Å or more apart and hardly couple, so they would be paramagnetic at all but the lowest temperatures."], "on_the_method": {"known_error": "We have no test on magnets or on bands as narrow as its electrons' and holes', whose masses depend strongly on the functional and the U, and whose real carriers often hop as small polarons."}}, "run_times": {"this_property": ["r²SCAN+U single point with band energies (10 atoms, 108 k-points, bands at 10 k-points, spin-polarised): 49 s on 4 vCPUs (AMD EPYC).", "r²SCAN+U single point with band energies, 3 runs (10 atoms, 108 k-points, spin-polarised): from 46 s (bands at 32 k-points) to 5.0 min (bands at 320 k-points) on 16 vCPUs (Intel Xeon), summing to 10 min.", "BoltzTraP2, band interpolation and Boltzmann transport (10 atoms, 4 bands, 18 irreducible k-points): 2 s on 4 vCPUs (Intel Xeon).", "Together these used 2.8 vCPU-hours."]}}